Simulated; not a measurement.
{"formula": "V11Fe", "space_group": "Immm", "property": "orbital make-up of the electronic states", "method": {"name": "r²SCAN, with Löwdin's projections of the states", "program": "our DFT code", "known_error": "In our tests on 61 crystals, our DFT code and VASP agreed within 0.05 eV on a centre and 1 point on a share nine times in ten, but another choice of orbitals often changes a share by 10 to 60% of itself, and typically moves a centre by 0.1 eV, or by 0.3 for an early metal's d and 0.7 for a metal's p."}, "notes": ["Our DFT code projects the states on free atoms' orbitals, made orthogonal by Löwdin's method, and our own script averages over energy, so counts and shares are approximate.", "A shell's centre is the mean energy of the middle 80% of its filled states, over all its element's atoms, and its marks are the means around their 10% and 90% points. Its count includes its share of the bonds, so a formally empty shell has one too.", "Energies are from the Fermi level, and states are counted down to −12 eV, or −17 for V 3d. A shell may have gaps between its marks, so its centre is a mean and needn't be a level. Weight in a distant band can pull a mark far out, and the centre too.", "Densities of states are of both spins, and are converged to about 5%, except beside narrow peaks and in dips. Those at the Fermi level are averaged over about 0.1 eV, so beside a steep edge they take in its tail.", "The rest of the states lies in shells that aren't named, such as most elements' outer s, or in no orbital, as between the atoms. Most metals' empty p shells aren't projected on, so their neighbours' counts and shares take in part of that weight.", "The remaining notes are on the crystal's structure and ground state.", "r²SCAN puts the magnetic metals Cr, Fe and Co too low in energy beside many of their compounds, so one that has been made can seem unstable, most of all where that element is among its competing phases.", "r²SCAN can give a metal moments that are too large, or that the real one lacks, and can choose the wrong order."], "values": {"filled_shells": {"V 3d": {"electrons_per_atom": 4.0, "centre_eV": -1.47, "lower_mark_eV": -3.1, "upper_mark_eV": -0.3}, "Fe 3d": {"electrons_per_atom": 6.8, "centre_eV": -2.26, "lower_mark_eV": -3.4, "upper_mark_eV": -0.8}}, "states_at_the_fermi_level_per_eV_per_atom": 1.2, "mean_states_per_eV_per_atom_in_ranges_from_the_fermi_level": {"−1.5 to 0 eV": 1.59, "−0.3 to 0 eV": 1.37, "0 to 0.3 eV": 1.05, "0 to 1.5 eV": 0.84}, "shares_at_the_fermi_level_percent": {"V 3d": 84, "Fe 3d": 3, "the rest": 13}, "states_at_the_fermi_level_per_eV_per_atom_of_its_element": {"V 3d": 1.1, "Fe 3d": 0.45}}, "structure": {"cell": {"a": 4.189, "b": 5.949, "c": 12.594}, "sites": [["V", "2a", 0, 0, 0], ["V", "4h", 0, 0.2441, 0.5], ["V", "4i", 0, 0, 0.3306], ["V", "4j", 0.5, 0, 0.1657], ["V", "8l", 0, 0.253, 0.164], ["Fe", "2d", 0.5, 0, 0.5]], "relaxed_in": "r²SCAN", "starting_structure": "a guess, made by putting other elements into another crystal's structure, and relaxing or resizing it with learned potentials"}, "ground_state": {"method": "r²SCAN", "program": "our DFT code", "energy_above_hull_meV_per_atom": 8, "magnetic_order": "ferrimagnetic"}, "notes_on_the_results": {"notes": ["Within 1.5 eV of the Fermi level the density of states, per eV and atom and averaged over about 0.1 eV, is highest (1.79) at −0.85 eV. It stays above half of that from −1.88 to +0.28 eV, which reaches beyond those 1.5 eV. Within 1.5 eV of the Fermi level it is lowest (0.64) at +0.60 eV."]}, "run_times": {"this_property": ["Our DFT code, r²SCAN single point with density of states (12 atoms, 9×9×9 k-mesh, 17×17×17 k-mesh for the density of states, spin-polarised): 2.8 min on 16 vCPUs (AMD EPYC)."]}}